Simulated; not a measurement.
{"formula": "Pt2RhAl", "space_group": "Cmmm", "property": "optical response and colour of a metal", "method": {"name": "r²SCAN", "program": "dft", "known_error": "In our tests on 21 metals, its reflectance near 633 nm missed the measured one by 4 percentage points in the median, but by 19 to 28 in copper, TiN and AuAl₂, and in an earlier test by 38 in VN."}, "notes": ["The spectrum is that of independent particles, without local fields or spin–orbit coupling. The free electrons' damping isn't calculated, but taken as 0.1 eV. The transitions between bands are smeared by 0.1 eV, and their lifetimes, which would smooth peaks and dips, are left out.", "A reflectance is a flat surface's at normal incidence, and the colour is that of its mirror reflection in daylight. They and ε are means over polarisations. The film is free-standing and has that mean ε, and the sunlight is AM1.5G. The sphere is far smaller than the wavelength, and a value for a range is a mean over photon energy.", "The lowest plasmon is taken as the first energy at which ε₁ rises through zero with an ε₂ under 2, or under 5 if that zero is sharp. The strongest peak of energy loss can lie far higher. Over 8 eV ε₁ often grazes zero, so the plasmon can be many eV wide, and another zero could have counted. Its energy hasn't been tested against measurement."], "values": {"unscreened_plasma_energy_of_free_electrons_eV": 6.12, "least_unscreened_plasma_energy_over_polarisations_eV": 5.28, "polarisation_of_plasmon_and_onset": "along c", "lowest_plasmon_eV": 14.55, "interband_onset_eV": null, "reflectance_percent": {"450 nm": 58, "550 nm": 62, "633 nm": 62, "650 nm": 62}, "permittivity_at_633_nm": {"ε1": -5.9, "ε2": 22}, "interband_ε2": {"0.5 eV": 73, "0.75 eV": 52, "1 eV": 37, "1.25 eV": 32, "1.5 eV": 26, "2 eV": 21, "3 eV": 14, "5 eV": 7.1}, "plasmonic_quality_−ε1/ε2_at_633_nm": 0.27, "colour_CIELAB": {"L*": 83, "a*": 0, "b*": 3, "C*": 3}, "sunlight_absorbed_by_an_opaque_piece_percent": 33, "daylight_through_a_10_nm_film_percent": 21, "width_of_hyperbolic_range_eV": 0.0, "absorption_of_a_small_sphere_in_water_um2_per_um3": {"400 to 700 nm": 15, "700 to 1350 nm": 4.0}, "mean_interband_ε2_from_800_to_2500_nm": 42}, "structure": {"cell": {"a": 5.457, "b": 7.519, "c": 2.805}, "sites": [["Pt", "4e", 0.25, 0.25, 0], ["Rh", "2c", 0.5, 0, 0.5], ["Al", "2d", 0, 0, 0.5]], "relaxed_in": "r²SCAN", "starting_structure": "a calculated one from the Alexandria database"}, "ground_state": {"method": "r²SCAN", "program": "dft", "energy_above_hull_meV_per_atom": 74, "magnetic_order": "none"}, "notes_on_the_results": {"notes": ["The free electrons' plasma energy is 6.12 eV (5.3 along a, 5.8 along b and 7.1 along c). The plasmon is given for light polarised along c, where the crystal conducts best. That polarisation's ε₁ first rises through zero at 3.97 eV, but with an ε₂ of 7.2 that is too damped to count as a plasmon. The lowest zero that is sharp, or has little loss, is the plasmon at 14.55 eV.", "For light polarised along c, the ε₂ of the transitions between bands is already over 1 at 0.3 eV, the lowest energy that is looked at, so no onset is given. A clear window, in which it stays under 1 just above the plasmon, is looked for only where the plasmon lies under 5 eV.", "At 633 nm, by axis, ε is 2.9 + 26i along a, −7.8 + 21i along b and −13 + 19i along c. Depending on the polarisation, it reflects 56% along a, 62% along b and 68% along c, a contrast of 13 points by the unrounded values.", "The absorption of a small sphere of it in water has no strong, clear peak between 0.5 and 5 eV, but rises to 66 μm² per μm³ by 5 eV. The sphere's plasmon needs ε₁ near −3.5 and a small ε₂.", "From 5.08 eV to 6.33 eV, ε₁ is negative for one polarisation and positive for another, and that is the widest of several such stretches. But to count as hyperbolic it has to be larger in size than ε₂ in both, and no such range is 0.05 eV wide. Within that stretch it comes nearest at 5.56 eV, where ε is −1.2 + 6.7i along a, 0.96 + 7.1i along b and 0.38 + 7.2i along c.", "The remaining notes are on the crystal's structure and ground state.", "Another structure of this formula, one from Alexandria in space group Fmmm, lies 65 meV per atom below the crystal."]}, "run_times": {"this_property": ["r²SCAN single point with independent-particle optics (4 atoms, 1,024 k-points, 64 bands, k·p interpolation between the k-points): 29 s on 4 vCPUs (AMD EPYC)."]}}